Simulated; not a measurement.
{"formula": "Rb3KTl2I6", "space_group": "C2/m", "property": "Bader charges", "method": {"name": "r²SCAN+rVV10, with Bader's analysis of the density", "program": "our DFT code", "known_error": "In our tests on over 100 crystals, our DFT code's and VASP's mean charges of an element differed by 0.01 e in the median, and by about 0.3 e at most, in perchlorates, where our DFT code's match a calculation with all the electrons."}, "notes": ["A Bader charge is not an oxidation state: in a salt it's usually smaller, and in an alloy it also counts how the atoms share the space.", "Our own script averages the atoms' charges, and gives any maximum of the density on a bond between two like atoms of a non-metal or metalloid to those atoms.", "The values leave out spin–orbit coupling.", "The remaining notes are on the crystal's structure and ground state.", "Without spin–orbit coupling, the gap in r²SCAN+rVV10 of a halide of Tl or Pb is typically about 10% too narrow.", "With spin–orbit coupling a gap in r²SCAN+rVV10 is usually too narrow, so it needn't be nearer the real one than the gap without."], "values": {"mean_charges_e": {"Rb": 0.82, "K": 0.83, "Tl": 0.6, "I": -0.75}, "mean_basin_volumes_Å3": {"Rb": 30.4, "K": 23.1, "Tl": 34.7, "I": 59.7}}, "structure": {"cell": {"a": 8.744, "b": 15.143, "c": 8.743, "beta": 109.47}, "sites": [["Rb", "2a", 0, 0, 0], ["Rb", "4g", 0, 0.3322, 0], ["K", "2d", 0, 0.5, 0.5], ["Tl", "4h", 0, 0.1662, 0.5], ["I", "4i", 0.247, 0, 0.739], ["I", "8j", 0.2455, 0.3336, 0.7377]], "relaxed_in": "r²SCAN+rVV10", "starting_structure": "a calculated one from the Alexandria database"}, "ground_state": {"method": "r²SCAN+rVV10", "program": "our DFT code", "energy_above_hull_meV_per_atom": 11, "magnetic_order": "none"}, "run_times": {"this_property": ["Our DFT code, r²SCAN+rVV10 single point with Bader charges (12 atoms, 84 k-points): 33 s on 16 vCPUs (Intel Xeon)."]}}